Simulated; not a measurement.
{"material": "amorphous Ga₅₀Zn₅₀ oxide", "nominal_atomic_percent": {"Ga": 22.22, "O": 55.56, "Zn": 22.22}, "how_its_cells_were_made": "The learned potential PET-MAD-S 1.6 cooled 6 melts of about 99 atoms (starting temperature 2900 to 3300 K) at 64 to 72 K/ps, with its pressure corrected to DFT's, to 45% of their starting temperature, and then to 300 K in a few ps. VASP, in r²SCAN+rVV10 without spin, then relaxed each glass's atoms and volume at 0 K. Springs kept the hot anions from pairing. So fast a quench leaves more disorder than a real glass has, and the composition may really crystallise or unmix.", "cell": "Number 4 of 6. One cell's values scatter about the glass's.", "atoms_in_the_cell": {"Ga": 22, "O": 55, "Zn": 22}, "structure": {"method": "A learned potential's quench, last relaxed in r²SCAN+rVV10 by our DFT code.", "cubic_cell_side_angstrom": 10.651, "positions_angstrom": {"Ga": [[4.69, 3.52, 5.79], [3.15, 7.24, 7.99], [3.84, 2.63, 3.1], [6.98, 5.75, 4.25], [9.64, 3.76, 4.85], [2.51, 4.1, 0.77], [8.11, 1.44, 0.66], [1.71, 2.25, 5.33], [2.17, 7.24, 0.53], [7.65, 8.91, 3.07], [7.04, 2.75, 3.51], [3.08, 9.27, 5.98], [9.78, 6.54, 4.13], [5.68, 0.37, 1.82], [3.43, 1.26, 7.65], [7.24, 9.0, 0.17], [0.17, 7.78, 7.05], [10.49, 9.09, 1.86], [8.27, 7.43, 8.16], [5.75, 6.49, 9.49], [1.66, 5.25, 5.86], [7.84, 9.31, 6.11]], "O": [[3.71, 3.49, 10.13], [5.86, 4.92, 5.76], [2.77, 6.32, 4.9], [4.11, 10.0, 1.37], [5.92, 9.89, 3.44], [7.24, 1.36, 2.4], [0.57, 8.16, 0.42], [1.79, 8.56, 7.2], [10.24, 4.84, 3.42], [2.58, 1.5, 3.72], [8.57, 8.51, 9.66], [6.55, 8.02, 1.66], [8.21, 2.51, 4.91], [3.59, 0.42, 9.26], [10.43, 3.6, 9.25], [8.11, 7.13, 3.57], [7.31, 2.98, 10.64], [1.72, 2.4, 0.91], [5.88, 8.32, 9.66], [8.71, 9.43, 1.63], [9.6, 2.47, 1.54], [3.11, 7.26, 2.11], [8.49, 5.27, 5.33], [5.58, 5.51, 0.37], [7.4, 5.87, 8.69], [0.23, 6.66, 5.63], [2.14, 5.57, 7.69], [9.36, 8.93, 7.22], [7.18, 7.66, 6.6], [1.72, 1.74, 7.11], [0.09, 2.03, 4.38], [0.38, 3.89, 6.11], [8.78, 5.62, 0.52], [4.53, 2.79, 7.46], [5.31, 2.43, 4.34], [4.69, 1.99, 1.57], [4.28, 8.23, 6.87], [10.13, 6.7, 8.43], [3.12, 7.83, 9.73], [3.38, 4.26, 2.4], [8.6, 9.74, 4.51], [6.69, 0.11, 0.25], [9.45, 0.8, 10.1], [1.58, 5.51, 0.13], [4.63, 5.98, 8.14], [5.42, 6.8, 3.99], [6.79, 0.14, 6.47], [3.02, 9.12, 4.18], [8.18, 3.31, 7.76], [3.83, 0.3, 6.12], [0.11, 7.8, 3.17], [2.93, 3.71, 5.26], [7.11, 4.48, 2.86], [9.54, 0.96, 7.0], [0.89, 10.51, 2.16]], "Zn": [[7.46, 4.85, 6.96], [3.85, 5.81, 3.37], [3.33, 1.5, 0.13], [5.55, 3.55, 0.31], [9.32, 4.33, 1.8], [0.07, 2.18, 10.52], [4.28, 9.41, 10.0], [5.32, 6.9, 6.06], [8.4, 4.16, 9.56], [9.38, 0.78, 4.99], [7.66, 1.72, 7.01], [9.45, 10.39, 8.57], [0.69, 5.22, 8.98], [3.72, 4.32, 8.42], [7.07, 6.11, 1.42], [9.78, 7.1, 10.48], [10.44, 2.59, 7.59], [0.51, 1.7, 2.5], [1.88, 7.61, 3.77], [2.68, 10.38, 2.75], [5.45, 0.24, 5.07], [4.76, 8.32, 2.6]]}}, "density": {"method": "The volume that VASP's r²SCAN+rVV10 gave after the learned potential's quench.", "known_error": "It was 4% from the measured density (root mean square) in 45 oxide glasses and dense films.", "g_per_cm3": 5.29}, "thermal_conductivity": {"method": "Calculated by the harmonic theory of Allen and Feldman, in r²SCAN+rVV10 without spin, by our plane-wave PAW DFT code. That relaxed the cell's atoms again at its volume, to 0.003 eV/Å, and found its force constants by perturbation theory, at 500 eV and Γ. They were interpolated to 4×4×4 wavevectors, with the long-ranged forces of the Born charges. A mode's diffusivity sums its couplings to the others by the heat flux, and we gave that sum's delta function a Gaussian's standard deviation of 1 meV, which is four spacings of the lower half of the modes. The modes have Bose–Einstein statistics, and the structure is frozen at every temperature. Anharmonicity, the long free paths of sound waves, any electrons' heat and a film's interfaces are left out.", "known_error": "It usually reads low, and it failed its check on films. For about 55 bulk oxide glasses at room temperature, it gave a median 0.8 of the measured value, and 0.65 to 1.1 for eight in ten. About a quarter of those were measured as diffusivities, which we multiplied by our own heat capacities. For 19 oxide and nitride films the median was 0.8 too, but that range was 0.5 to 1.6, and it predicted the changes between one laboratory's films no better than assuming none. In–Zn and In–Ga–Zn oxides read 0.45 to 0.75, and no oxide of Hf or Zr could be checked. Other temperatures are nearly unchecked, and the cold values can be much lower still, as Si₃N₄'s was at 100 K.", "at_300_k_w_per_m_k": 0.795, "along_x_y_and_z_at_300_k_w_per_m_k": [0.782, 0.824, 0.78], "by_temperature_w_per_m_k": {"100 K": 0.464, "150 K": 0.6, "200 K": 0.69, "250 K": 0.752, "300 K": 0.795, "400 K": 0.848, "500 K": 0.877, "600 K": 0.894}}, "dielectric_response": {"method": "Perturbation theory in r²SCAN+rVV10 by our DFT code, on a shifted 2×2×2 mesh, with the ions' part from the harmonic modes at Γ. One soft mode can dominate that part in a cell.", "known_error": "These weren't themselves checked against measurements. In 356 oxide cells both constants were a median 2% above those of a method in VASP, whose static constant erred by about 25% against measured oxides. That one was 1.6 to 1.8 times too high for five of nine films with much La or Zr, and only 0.4 to 0.6 of the four highest measured constants, those of Nb₂O₅, SrTa₂O₆, LaLuO₃ and a bismuth borate.", "electronic_dielectric_constant": 3.75, "static_dielectric_constant": 11.3, "mean_born_charges_e": {"Ga": 2.86, "O": -1.99, "Zn": 2.1}}, "run_times": ["r²SCAN+rVV10 relaxation, perturbation theory with a field and Allen–Feldman sums in our DFT code (99 atoms): 531 s on 16 vCPUs (AMD EPYC)."]}